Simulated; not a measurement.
{"material": "amorphous Si₅₆B₄₄ oxynitride with 22% N", "nominal_atomic_percent": {"B": 16.9, "N": 13.55, "O": 48.04, "Si": 21.51}, "how_its_cells_were_made": "The learned potential PET-MAD-S 1.6 cooled 6 melts of about 100 atoms (starting temperature 4000 to 4500 K) at 110 to 120 K/ps, with its pressure corrected to DFT's, to 45% of their starting temperature, and then to 300 K in a few ps. VASP, in r²SCAN+rVV10 without spin, then relaxed each glass's atoms and volume at 0 K. Springs kept the hot anions from pairing. So fast a quench leaves more disorder than a real glass has, and the composition may really crystallise or unmix.", "caution": "Some of these results are doubtful; see the notes after them.", "cell": "Number 6 of 6. One cell's values scatter about the glass's.", "atoms_in_the_cell": {"B": 17, "N": 13, "O": 48, "Si": 21}, "structure": {"method": "A learned potential's quench, last relaxed in r²SCAN+rVV10 by our DFT code.", "cubic_cell_side_angstrom": 10.936, "positions_angstrom": {"B": [[9.18, 2.1, 0.56], [3.69, 0.8, 6.77], [8.28, 1.46, 5.14], [4.94, 10.24, 2.13], [5.89, 0.93, 5.78], [6.21, 6.06, 8.61], [9.03, 3.95, 5.28], [8.57, 0.2, 10.12], [0.2, 8.9, 2.36], [6.79, 8.31, 8.71], [8.6, 6.6, 8.56], [9.43, 7.37, 3.49], [1.57, 3.48, 6.86], [9.15, 9.12, 8.79], [7.36, 10.2, 4.9], [3.14, 9.83, 3.81], [2.68, 9.16, 1.7]], "N": [[1.39, 4.59, 7.77], [2.36, 10.1, 4.78], [5.83, 7.37, 8.13], [7.48, 7.85, 0.61], [8.22, 8.04, 8.54], [2.62, 3.9, 5.88], [4.7, 1.42, 6.25], [7.84, 4.58, 5.51], [9.26, 2.42, 5.2], [10.44, 4.42, 5.08], [3.59, 2.5, 3.38], [0.35, 4.88, 10.43], [3.75, 9.52, 2.63]], "O": [[0.9, 2.18, 4.02], [6.52, 3.41, 10.41], [8.4, 0.14, 4.81], [3.93, 8.8, 6.65], [8.1, 6.88, 3.27], [10.78, 10.22, 2.39], [5.33, 0.46, 2.79], [1.51, 8.54, 2.12], [6.21, 10.56, 5.56], [2.7, 0.11, 7.19], [10.46, 8.84, 8.86], [1.58, 3.77, 2.04], [3.77, 6.22, 6.83], [2.05, 9.36, 9.08], [9.85, 6.06, 8.39], [1.38, 6.4, 5.77], [5.58, 9.78, 1.06], [0.9, 5.95, 3.31], [8.49, 3.13, 1.1], [0.72, 2.43, 6.62], [7.54, 5.74, 8.8], [6.47, 3.27, 7.58], [1.31, 6.9, 8.72], [1.74, 1.09, 1.83], [6.92, 1.9, 5.46], [2.71, 3.44, 10.64], [10.11, 7.99, 2.51], [4.28, 1.7, 0.79], [7.93, 10.56, 0.25], [8.94, 1.52, 10.28], [5.26, 5.11, 8.89], [7.45, 8.98, 4.33], [6.07, 2.97, 2.13], [6.99, 5.26, 1.38], [3.4, 5.09, 3.66], [6.33, 9.29, 9.54], [1.2, 8.82, 6.82], [2.71, 0.85, 9.86], [0.56, 10.71, 10.86], [8.79, 10.45, 8.97], [5.24, 3.93, 5.17], [4.54, 2.49, 9.12], [9.97, 7.07, 4.7], [5.84, 7.22, 2.83], [10.19, 1.64, 1.36], [2.88, 9.6, 0.46], [2.5, 5.74, 1.12], [5.79, 7.28, 5.45]], "Si": [[3.75, 3.76, 4.61], [5.75, 3.57, 8.99], [2.05, 10.4, 10.27], [0.3, 0.44, 1.37], [6.69, 7.55, 4.16], [1.69, 4.52, 0.3], [6.61, 3.61, 5.98], [0.19, 5.93, 4.78], [0.39, 5.51, 8.9], [3.56, 2.12, 10.35], [2.18, 5.29, 2.64], [4.84, 1.94, 2.29], [0.97, 8.41, 8.37], [2.38, 5.46, 6.64], [7.06, 6.82, 1.75], [10.91, 2.76, 5.2], [1.96, 2.32, 2.84], [4.81, 7.46, 6.78], [2.53, 9.59, 6.34], [6.87, 9.3, 0.17], [6.99, 3.71, 0.99]]}}, "density": {"method": "The volume that VASP's r²SCAN+rVV10 gave after the learned potential's quench.", "known_error": "It was 4% from the measured density (root mean square) in 45 oxide glasses and dense films.", "g_per_cm3": 2.19}, "thermal_conductivity": {"method": "Calculated by the harmonic theory of Allen and Feldman, in r²SCAN+rVV10 without spin, by our plane-wave PAW DFT code. That relaxed the cell's atoms again at its volume, to 0.003 eV/Å, and found its force constants by perturbation theory, at 500 eV and Γ. They were interpolated to 4×4×4 wavevectors, with the long-ranged forces of the Born charges. A mode's diffusivity sums its couplings to the others by the heat flux, and we gave that sum's delta function a Gaussian's standard deviation of 1.8 meV, which is four spacings of the lower half of the modes. The modes have Bose–Einstein statistics, and the structure is frozen at every temperature. Anharmonicity, the long free paths of sound waves, any electrons' heat and a film's interfaces are left out.", "known_error": "It usually reads low, and it failed its check on films. For about 55 bulk oxide glasses at room temperature, it gave a median 0.8 of the measured value, and 0.65 to 1.1 for eight in ten. About a quarter of those were measured as diffusivities, which we multiplied by our own heat capacities. For 19 oxide and nitride films the median was 0.8 too, but that range was 0.5 to 1.6, and it predicted the changes between one laboratory's films no better than assuming none. In–Zn and In–Ga–Zn oxides read 0.45 to 0.75, and no oxide of Hf or Zr could be checked. Other temperatures are nearly unchecked, and the cold values can be much lower still, as Si₃N₄'s was at 100 K.", "at_300_k_w_per_m_k": 0.801, "along_x_y_and_z_at_300_k_w_per_m_k": [0.852, 0.795, 0.756], "by_temperature_w_per_m_k": {"100 K": 0.387, "150 K": 0.54, "200 K": 0.652, "250 K": 0.736, "300 K": 0.801, "400 K": 0.894, "500 K": 0.956, "600 K": 0.998}}, "dielectric_response": {"method": "Perturbation theory in r²SCAN+rVV10 by our DFT code, on a shifted 2×2×2 mesh, with the ions' part from the harmonic modes at Γ. One soft mode can dominate that part in a cell.", "known_error": "These weren't themselves checked against measurements. In 356 oxide cells both constants were a median 2% above those of a method in VASP, whose static constant erred by about 25% against measured oxides. That one was 1.6 to 1.8 times too high for five of nine films with much La or Zr, and only 0.4 to 0.6 of the four highest measured constants, those of Nb₂O₅, SrTa₂O₆, LaLuO₃ and a bismuth borate.", "electronic_dielectric_constant": 2.45, "static_dielectric_constant": 4.32, "mean_born_charges_e": {"B": 2.09, "N": -1.86, "O": -1.66, "Si": 3.26}}, "notes_on_the_results": {"caution": ["In this cell, as last relaxed in r²SCAN+rVV10 by our DFT code, boron has only two neighbours within 2 Å at 2 of 17 sites. The learned potential's fast quench often leaves such atoms, which a real glass needn't have. In r²SCAN+rVV10, cells with them typically have a harmonic mode at 1,800 to 2,100 cm⁻¹, which cells without them lack."]}, "run_times": ["r²SCAN+rVV10 relaxation, perturbation theory with a field and Allen–Feldman sums in our DFT code (99 atoms): 380 s on 16 vCPUs (AMD EPYC)."]}